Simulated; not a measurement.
{"formula": "Sr3BiAlO6", "space_group": "P2_1/c", "property": "lattice thermal conductivity", "of": {"temperature_K": 600}, "method": {"name": "the phonons' Boltzmann equation with three-phonon, four-phonon and isotope scattering, and wave-like tunnelling between branches, on forces from r²SCAN", "program": "The DFT code, phono3py 4.13 and FourPhonon 1.3, with our own scripts for the force constants", "known_error": "In our test of r²SCAN near 300 K on 7 crystals with such strongly damped phonons, it was typically a factor of 1.4 from the measured value, and mostly too low."}, "notes": ["The crystal is taken as perfectly ordered, and any mixing of its elements on one kind of site, as in a solid solution, would usually lower the conductivity, and greatly if their masses differ widely.", "The conductivity is a mean over directions, for the perfect lattice as it is at 0 K, whether or not that survives to this temperature.", "The force constants were fitted to the forces in 70 randomly displaced supercells, with Born charges found by perturbation theory with r²SCAN.", "The strongest bonds set the cubic forces' share, which says little of a loosely held atom.", "The carriers' medians are weighted by the heat that each mode carries, and that of the free path needn't be the product of the other two. These medians follow whichever modes still carry the heat, so more scattering can raise them.", "Branches are counted from the lowest at each wavevector.", "The phonons' mesh has 105 wavevectors, and a listed mode's share of the heat is that of all its equivalent wavevectors together. The modes nearest Γ also stand for the longer waves that the mesh misses, so their shares, and those of the lowest frequencies, depend on the mesh.", "Tunnelling between branches is in the conductivity, and is left out of the shares of the heat and of the medians.", "An element's sites are numbered in the order in which the structure lists them.", "Wavevectors q are in the reciprocal axes of the conventional cell.", "The vibrations are calculated without spin–orbit coupling, which can shift them with such heavy atoms.", "The remaining notes are on the crystal's structure and ground state.", "With spin–orbit coupling a gap in r²SCAN is usually too narrow, so it needn't be nearer the real one than the gap without."], "caution": "Some of these results are doubtful; see the notes after them.", "structure": {"cell": {"a": 5.231, "b": 23.745, "c": 7.386, "beta": 134.68}, "sites": [["Sr", "4e", 0.2296, 0.1741, 0.2257], ["Sr", "4e", 0.2335, 0.1748, 0.7282], ["Sr", "4e", 0.2569, 0.5589, 0.2618], ["Bi", "4e", 0.2587, 0.5591, 0.7483], ["Al", "4e", 0.2685, 0.7397, 0.2721], ["O", "4e", 0.1585, 0.0628, 0.1522], ["O", "4e", 0.2309, 0.2496, 0.9775], ["O", "4e", 0.2662, 0.6605, 0.2693], ["O", "4e", 0.2687, 0.7497, 0.5223], ["O", "4e", 0.2804, 0.6464, 0.782], ["O", "4e", 0.3229, 0.0519, 0.7415]], "relaxed_in": "r²SCAN", "starting_structure": "a guess, made by putting other elements into another crystal's structure, and relaxing or resizing it with learned potentials"}, "values": {"conductivity_W_per_m_K": 2.0, "conductivity_by_axis_W_per_m_K": {"a": 2.2, "b": 1.6, "c": 2.3}, "principal_conductivities_W_per_m_K": [1.6, 2.2, 2.3], "isotopically_pure_conductivity_W_per_m_K": 2.0, "conductivity_in_100_nm_grains_W_per_m_K": 1.7, "conductivity_by_axis_within_one_100_nm_grain_W_per_m_K": {"a": 2.0, "b": 1.1, "c": 2.0}, "frequency_below_which_heat_is_carried_in_100_nm_grains_cm-1": {"50%": 65, "90%": 494}, "percent_of_heat_by_the_lowest_three_branches_in_100_nm_grains": 33, "lattice_thermal_diffusivity_mm2_per_s": 0.76, "isochoric_heat_capacity_MJ_per_m3_K": 2.64, "heat_carriers": {"median_free_path_nm": 10, "median_speed_km_per_s": 2.5, "median_lifetime_ps": 5.4, "percent_of_heat_capacity_that_carries_half_the_heat": 0.85}, "frequency_below_which_heat_is_carried_cm-1": {"50%": 53, "90%": 476}, "percent_of_heat_by_frequency_cm-1": {"0 to 100": 67, "100 to 200": 7, "200 to 300": 4, "300 to 400": 7, "400 to 500": 8, "500 to 600": 5, "over 600": 3}, "percent_of_heat_by_branch": {"1": 17, "2": 17, "3": 8, "4": 6, "5": 6, "6": 3, "7 to 132": 43}, "modes_that_carry_the_most_heat": [{"branch": 2, "at": "q = (0, 1/3, 0)", "equivalent_wavevectors": 2, "frequency_cm-1": 14, "speed_km_per_s": 3.0, "lifetime_ps": 120, "percent_of_heat": 6.2}, {"branch": 1, "at": "q = (0, 1/3, 0)", "equivalent_wavevectors": 2, "frequency_cm-1": 12, "speed_km_per_s": 2.6, "lifetime_ps": 110, "percent_of_heat": 4.5}, {"branch": 2, "at": "q = (1/7, 1/3, −1/5)", "equivalent_wavevectors": 4, "frequency_cm-1": 33, "speed_km_per_s": 2.8, "lifetime_ps": 15, "percent_of_heat": 3.3}, {"branch": 5, "at": "q = (0, 1/3, 0)", "equivalent_wavevectors": 2, "frequency_cm-1": 28, "speed_km_per_s": 2.7, "lifetime_ps": 41, "percent_of_heat": 2.8}, {"branch": 2, "at": "q = (1/7, 0, −1/5)", "equivalent_wavevectors": 2, "frequency_cm-1": 30, "speed_km_per_s": 2.8, "lifetime_ps": 20, "percent_of_heat": 2.8}, {"branch": 1, "at": "q = (1/7, 0, −1/5)", "equivalent_wavevectors": 2, "frequency_cm-1": 27, "speed_km_per_s": 2.9, "lifetime_ps": 20, "percent_of_heat": 2.7}, {"branch": 1, "at": "q = (1/7, 1/3, 0)", "equivalent_wavevectors": 4, "frequency_cm-1": 37, "speed_km_per_s": 2.5, "lifetime_ps": 8.1, "percent_of_heat": 1.9}, {"branch": 1, "at": "q = (1/7, 1/3, −1/5)", "equivalent_wavevectors": 4, "frequency_cm-1": 29, "speed_km_per_s": 2.5, "lifetime_ps": 10, "percent_of_heat": 1.8}], "heat_capacity_weighted_anharmonic_linewidth_percent_of_frequency": 5.6, "cubic_forces_at_classical_thermal_displacements_percent_of_harmonic": 23, "four_phonon_percent_of_heat_carrying_phonons_scattering": 9, "tunnelling_percent_of_conductivity": 28}, "ground_state": {"method": "r²SCAN", "program": "dft", "energy_above_hull_meV_per_atom": 0, "magnetic_order": "none"}, "notes_on_the_results": {"notes": ["The direction of the lowest principal value lies along b.", "The conductivity would be 7% higher without four-phonon scattering, and unchanged in the relaxation-time approximation.", "Our own correction for the longest sound waves, which phono3py's mesh samples poorly, gives 4% of the conductivity.", "The grains' walls are taken to scatter every phonon. The conductivity in grains includes 0.56 W/(m K) of tunnelling, which was calculated again with the walls' scattering added to the modes' widths. The values by axis within one grain include tunnelling.", "Tunnelling isn't calculated again for the mean values without four-phonon scattering and with one isotope of each element, but is held at 0.56 W/(m K).", "By the fitted force constants, the lowest optical mode at Γ is 32 cm⁻¹, moving the atoms mostly along a, with 52% of its kinetic energy on Sr (22% on Sr2 and 21% on Sr1), 23% on Bi and 19% on O; and the lowest mode of the waves that double the cell, at q = (0, 1/2, 0), is 18 cm⁻¹, moving the atoms mostly along a, with 45% of its kinetic energy on Sr (16% on Sr2 and 16% on Sr1), 34% on Bi and 16% on O. Under 40 cm⁻¹ the fit can be off by tens of cm⁻¹, and can hide a weak instability. A mode can be low because its atoms are heavy, so these shares needn't show which atom is held most loosely.", "At 600 K its phonons are strongly damped. Heat then also shifts their frequencies, which is left out, and can change the value by a third or more.", "A separate calculation of its harmonic spectrum, by frozen waves, found no imaginary mode at its own wavevectors.", "The remaining notes are on the crystal's structure and ground state.", "The ground state's band edges weren't searched for again with spin–orbit coupling, so its gap with that may be too wide.", "Without spin–orbit coupling, a wide gap in r²SCAN of an oxide of Bi is typically within about 10% of the measured edge of absorption."]}, "run_times": {"this_property": ["Drawing of randomly displaced supercells: 6 s on 4 vCPUs (AMD EPYC).", "r²SCAN single point, 74 runs: from 16 s (132 atoms, 2 k-points) to 1.9 min (220 atoms, 4 k-points) on 16 vCPUs (Intel Xeon), summing to 63 min.", "r²SCAN DFPT permittivity and Born charges with their ground state (44 atoms, 24 k-points, further k-points of its own for the field's response): 5.0 min on 16 vCPUs (Intel Xeon).", "phono3py and FourPhonon, phonon Boltzmann transport with three-phonon scattering and randomly sampled four-phonon processes, after a fit of force constants to given forces (44 atoms, 105 three-phonon q-points): 29 min on 16 vCPUs (AMD EPYC).", "Together these used 26 vCPU-hours."]}}